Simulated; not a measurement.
{"what": "Modifying a surface, as before an etch: added Cl, on Ir(111), with a quarter layer of O in fcc hollows (2×2)", "coverage": "16 Cl atoms in the cell, which is 15.7 per nm², or 1 for each (1×1) cell of the unreconstructed face", "series": "The coverage changes, through 4, 8, 12 and 16 in the cell.", "method": "Plane-wave PAW DFT in our DFT code, with a smooth cutoff centred on 570 eV, a shifted 3×3 mesh, a dipole correction, and Gaussian smearing of 0.2 eV, extrapolated to zero. Slabs and gases were relaxed in r²SCAN+rVV10. RPBE and rev-vdW-DF2 are single points on the r²SCAN+rVV10 structures and lattice, and of those only rev-vdW-DF2 has dispersion. The cell keeps the untreated lattice, so a modified layer can be strained. Energies have no zero-point, thermal or spin–orbit terms, and none is a barrier. Each slab's energy had a search for lower electronic states, spin-polarised ones included. Each gas is the lowest of a few shapes, in each functional's own lowest spin, which needn't be the measured ground state.", "starting_surface": "Ir₆₄O₄, over 101.8 Å². The slab was cut from the bulk crystal, with 4 atomic layers. The lowest 2 are held at the bulk's places.", "search": "Basin hopping with short anneals, on the learned potentials PET-MAD-XS and PET-MAD-S (1.6), which have no spin, tried 19,423 structures, with the added atoms on the surface, in its bonds and beneath it. From the lowest, 200 more were tried on another learned potential. The lowest structures with other added elements were also tried here, first on a learned potential. The surface's own atoms could move, but none was added or lost. A structure didn't count if a molecule had come off, if two like added atoms had bonded, if one lay among the held atoms, or if it stood over 6 Å above the starting top. DFT calculated 17 of them and relaxed 7, with PET-MAD-S choosing the optimiser's steps. DFT ranked them without spin, apart from the few that had a search for lower states, and then tried 16 of the others again with spin. The lowest in this cell needn't be the real surface's form, nor one that it can reach.", "known_errors": "This kind's check against measurements passed for structures, and missed for energies and levels. In r²SCAN+rVV10, 25 bond lengths of adatoms on metals, Si and Ge were off by a mean 1.3% (0.03 Å), and the commonest site was right in all 30 layers, though for I on Ni(100) the lowest structure was a rebuilt one, and not the measured overlayer. It overbound H, O, Cl and I on metals by a mean 12% of the bond to the free atom (0.41 eV in 14 cases, against a mark of 8%), and by 28% in the four with a halogen. On those 14, rev-vdW-DF2 erred by 12% and RPBE by 5%. They take the lowest calculated coverage, which can be below the measured one. In r²SCAN+rVV10, eight changes of a work function, ionisation energy or electron affinity were off by a mean 38% (0.51 eV, against a mark of 25%), and 11 of 12 measured signs were right. The largest error was 87% (2.6 eV), for O on diamond, where the search found a rebuilt layer that the real surface needn't have. Against nine measured enthalpies of reactions among main-group gases, the bare electronic energies were off by a mean 2% (0.16 eV) in r²SCAN+rVV10, 8% in RPBE, 5% in rev-vdW-DF2 and 2% in HSE06. Against four of tungsten's fluorides, which also lack spin–orbit coupling, r²SCAN+rVV10 overbound by a mean 7% (0.9 eV). Removal energies haven't been checked against measurements, and aren't etch rates. They can jump by several eV between coverages, with how well the hole heals. Of about 1,600 whose remaining atoms another calculation also reached, a fifth were over 10% lower with the rest in its lowest known form. RPBE's removal energies can be far below the others'. In one test each on Si, TiN and HfO₂, relaxing the slabs in RPBE at its own volume raised them by 1, 5 and 19% (up to 0.65 eV), which closed under a fifth of that difference. A second search, twice as hard and from another seed, ended over 0.05 eV a cell above or below the first in 3 of 78 plain overlayers, and in 33 of 76 rebuilt layers. Those 33 differed by a median 3% of the mean reaction energy (0.04 eV), and four by over 10%. On the same structures and one k-point, VASP differed from our DFT code by a mean 0.7% in both 173 reaction energies (0.01 eV) and 100 removal energies (0.03 eV). Lower structures can still have been missed. A rebuilt layer's shift of levels depends on the structure that its search ended in, which all the methods share. In 76 such layers a second search moved it by a mean 22% (0.24 eV) in r²SCAN+rVV10, and by up to 2 eV, with a change of sign. It moved 78 plain overlayers' shifts by a mean 4%, and seven of those by 0.05 to 0.5 eV.", "lowest_structure_in_r²SCAN+rVV10": "Back bonds broken in the cell: 29. Added atoms that lie beneath a neighbour: 2. The starting surface's adsorbed O counts among its own atoms, so an O's hop to another site also breaks back bonds. Atoms other than H, N, O, S and halogens that lie over 1.2 Å from the starting places that they best match: 3 Ir (up to 4.9 Å; 3 lifted by over 1.5 Å, and at most 4.6). New bonds among the surface's own atoms: 4 Ir–O.", "reaction_energies_eV (negative is downhill)": [{"reaction": "1/2 Cl₂(g) → Cl(surface)", "mean_from_the_starting_surface": {"r²SCAN+rVV10": -0.96, "RPBE": -0.35, "rev-vdW-DF2": -0.81}, "methods_on_its_sign": "they agree", "mean_from_12_to_16_in_the_cell": {"r²SCAN+rVV10": -0.44, "RPBE": 0.14, "rev-vdW-DF2": -0.29}}, {"reaction": "Cl(g) → Cl(surface)", "mean_from_the_starting_surface": {"r²SCAN+rVV10": -2.27, "RPBE": -1.64, "rev-vdW-DF2": -2.22}, "methods_on_its_sign": "they agree"}, {"reaction": "HCl(g) → Cl(surface) + 1/2 H₂(g)", "mean_from_the_starting_surface": {"r²SCAN+rVV10": 0.0, "RPBE": 0.56, "rev-vdW-DF2": 0.05}, "methods_on_its_sign": "too near zero to tell"}], "taking_off_an_atom": {"about": "The energy to take one atom of the surface into the gas, alone or with ligands from within 5 Å. PET-MAD-S ranked up to 12 unlike atoms that have enough within that reach, mostly with only their own and the nearest others, and DFT relaxed what the easiest of those left behind. That had no further search, so each value is an upper bound on its reaction's energy in this cell. A lone atom was taken from a modified site. Bonds and moves are net changes, since a like atom can drop into the hole. Only these products were tried.", "from_this_surface": [{"leaves_as": "IrCl₃(g)", "its_unpaired_electrons_in_r²SCAN+rVV10": 2, "energy_eV": {"r²SCAN+rVV10": 2.83, "RPBE": 1.32, "rev-vdW-DF2": 2.67}, "methods_on_the_sign": "they agree", "bonds_cut": {"Ir–Cl": 3}, "its_ligands": "It had 3 of its 3 ligands already.", "atoms_tried": 3, "largest_move_of_the_rest_Å": 0.2, "doubts": ["Some of these results are doubtful; see the notes after them."], "notes_on_the_results": {"doubts": ["It's magnetic in r²SCAN+rVV10 (1.5 μB over all atoms) but hardly or not at all in RPBE, so that may be r²SCAN's known excess of magnetism."]}}], "from_the_starting_surface": [{"leaves_as": "Ir(g)", "its_unpaired_electrons_in_r²SCAN+rVV10": 3, "energy_eV": {"r²SCAN+rVV10": 8.62, "RPBE": 7.22, "rev-vdW-DF2": 8.6}, "methods_on_the_sign": "they agree", "bonds_cut": {"Ir–Ir": 9}, "atoms_tried": 2, "largest_move_of_the_rest_Å": 0.04}]}, "the_modified_layer": {"about": "All in r²SCAN+rVV10, as means over each group. For the surface's own atoms, two numbers are the values before and after the modification. Bonds are judged by distance. A back bond joins two of the starting surface's atoms, other than H and terminal groups, and counts as broken once it's 25% longer or another atom has gone into it. ICOHP (more negative for a stronger covalent bond, and not a bond energy) and the bond order ICOBI come from our DFT code's own, still provisional projection, and compare only between bonds of the same elements. Bader's charges are left out where their basins are in doubt. Löwdin's depend on the projection, and show only trends.", "added_atoms": [{"atoms": "6 Cl, bonded to 1 Ir", "height_over_those_Å": 1.26, "Bader_charge_e": -0.34, "Löwdin_charge_e": -0.25, "Cl–Ir": {"length_Å": 2.27, "range_Å": [2.23, 2.3], "ICOHP_eV": -3.85, "ICOBI": 0.66}}, {"atoms": "6 Cl, bonded to 2 Ir", "height_over_those_Å": 1.35, "Bader_charge_e": -0.3, "Löwdin_charge_e": -0.14, "Cl–Ir": {"length_Å": 2.38, "range_Å": [2.33, 2.46], "ICOHP_eV": -2.61, "ICOBI": 0.39}}, {"atoms": "2 Cl, bonded to 3 Ir", "height_over_those_Å": 1.32, "Bader_charge_e": -0.33, "Löwdin_charge_e": -0.15, "Cl–Ir": {"length_Å": 2.485, "range_Å": [2.39, 2.65], "ICOHP_eV": -1.77, "ICOBI": 0.24}}, {"atoms": "2 Cl, bonded to 2 Ir, with at least one of those over 0.6 Å above it", "height_over_those_Å": -0.25, "Bader_charge_e": -0.34, "Löwdin_charge_e": -0.18, "Cl–Ir": {"length_Å": 2.392, "range_Å": [2.33, 2.46], "ICOHP_eV": -2.58, "ICOBI": 0.4}}], "lowest_and_highest_added_atom_over_the_starting_top_Å": [-1.14, 5.06], "mean_distance_to_the_nearest_like_added_atom_Å": {"Cl": 3.1}, "the_surface's_atoms": [{"atoms": "12 Ir, bonded to 1 Cl of the added atoms", "rise_Å": -0.04, "Bader_charge_e": [0.15, 0.26], "change_of_Löwdin_charge_e": 0.08, "back_bonds_an_atom": {"before": 9.9, "kept": 8.5, "broken": 1.4, "new": {"O": 0.1}}, "kept_back_bonds": {"to": "Ir, O", "length_Å": [2.69, 2.673], "ICOHP_eV": [-1.49, -1.59], "ICOBI": [0.257, 0.276]}}, {"atoms": "1 Ir, bonded to 2 Cl of the added atoms", "rise_Å": 0.36, "Bader_charge_e": [0.23, 0.51], "change_of_Löwdin_charge_e": 0.17, "back_bonds_an_atom": {"before": 10.0, "kept": 8.0, "broken": 2.0}, "kept_back_bonds": {"to": "Ir, O", "length_Å": [2.622, 2.737], "ICOHP_eV": [-1.73, -1.44], "ICOBI": [0.289, 0.266]}}, {"atoms": "2 lifted Ir, bonded to 4 Cl of the added atoms", "rise_Å": 2.55, "Bader_charge_e": [0.23, 1.39], "change_of_Löwdin_charge_e": 0.73, "size_of_the_Hirshfeld_moment_μB": [0, 0.12], "back_bonds_an_atom": {"before": 10.0, "kept": 1.5, "broken": 8.5, "new": {"O": 1.0}}, "kept_back_bonds": {"to": "Ir, O", "length_Å": [2.253, 2.444], "ICOHP_eV": [-2.79, -2.48], "ICOBI": [0.378, 0.304]}}, {"atoms": "1 lifted Ir, bonded to 6 Cl of the added atoms", "rise_Å": 4.6, "Bader_charge_e": [-0.06, 1.22], "change_of_Löwdin_charge_e": 0.85, "size_of_the_Hirshfeld_moment_μB": [0, 0.53], "back_bonds_an_atom": {"before": 9.0, "kept": 0.0, "broken": 9.0}}], "broken_back_bonds_in_the_cell": 29, "the_cell's_net_and_summed_absolute_moments_μB": {"after": [1.52, 1.5]}}, "levels_eV": {"work_function_before_and_after": {"r²SCAN+rVV10": [5.76, 7.1], "RPBE": [5.43, 6.78], "rev-vdW-DF2": [5.85, 7.02]}, "its_change": {"r²SCAN+rVV10": 1.34, "RPBE": 1.35, "rev-vdW-DF2": 1.17}}, "other_structures": {"others_that_r²SCAN+rVV10_relaxed_to_within_0.01_to_0.2_eV_a_cell": 1, "some_with_other_sites_or_bonds (which needn't be the next lowest)": [{"r²SCAN+rVV10_energy_above_this_one_eV_a_cell": 0.26, "added_atoms": "7 Cl bonded to 2 Ir; 6 Cl bonded to 1 Ir; 1 Cl bonded to 1 Ir, with at least one of those over 0.6 Å above it; 1 Cl bonded to 2 Ir, with at least one of those over 0.6 Å above it; 1 Cl bonded to 3 Ir. Broken bonds of the surface's own: 30. New ones: 4."}]}, "structure": {"about": "Relaxed in r²SCAN+rVV10, in Cartesian Å, and without its 32 deepest atoms.", "cell": [[10.844, 0.0, 0.0], [-5.422, 9.391, 0.0], [0.0, 0.0, 27.0]], "added": ["Cl -2.25 7.00 14.89", "Cl 0.41 5.02 14.37", "Cl 8.29 4.34 13.19", "Cl 0.22 8.08 13.13", "Cl 8.41 0.22 12.76", "Cl 5.52 7.70 12.70", "Cl 3.31 0.94 12.61", "Cl -2.36 7.36 11.58", "Cl 0.05 5.19 11.22", "Cl 5.96 1.56 11.03", "Cl 2.99 6.61 10.98", "Cl 0.12 1.12 10.94", "Cl 8.62 3.00 10.53", "Cl 6.35 5.16 10.52", "Cl 2.77 3.20 10.47", "Cl -2.05 7.11 8.69"], "others": ["Ir -1.12 6.14 13.17", "Ir -0.79 9.05 11.27", "Ir 4.18 8.61 11.10", "O 0.43 7.90 10.13", "O 2.88 9.35 9.78", "O 5.36 7.86 9.72", "O 4.06 0.39 9.49", "Ir 0.14 6.18 9.00", "Ir 5.48 1.56 8.66", "Ir 2.73 6.21 8.61", "Ir 8.24 1.53 8.59", "Ir 5.39 6.21 8.59", "Ir 2.66 1.45 8.58", "Ir 1.47 8.57 8.57", "Ir 0.04 1.59 8.57", "Ir 1.39 3.90 8.56", "Ir -1.34 3.89 8.55", "Ir 4.08 3.91 8.54", "Ir 6.74 3.90 8.51", "Ir -4.19 8.65 8.48", "Ir -0.01 4.72 6.48", "Ir 1.34 7.06 6.45", "Ir 0.01 9.37 6.45", "Ir 4.08 7.05 6.44", "Ir 6.79 2.34 6.44", "Ir 5.42 4.70 6.41", "Ir -1.34 2.33 6.40", "Ir 8.14 0.00 6.40", "Ir 2.70 0.02 6.40", "Ir -1.41 7.07 6.39", "Ir 4.09 2.31 6.39", "Ir 1.37 2.33 6.39", "Ir 2.71 4.72 6.39", "Ir -2.71 4.69 6.39", "Ir 5.41 9.37 6.38", "Ir 6.75 7.05 6.35"]}, "run_times": ["r²SCAN+rVV10 relaxation of the starting surface in our DFT code, with other functionals' single points (68 atoms): 1,548 s on 16 vCPUs (AMD EPYC).", "r²SCAN+rVV10 relaxations of a gas in our DFT code, with other functionals' single points, 6 runs (1 to 4 atoms): 29 to 1,670 s each on 8 vCPUs (AMD EPYC).", "r²SCAN+rVV10 relaxations with the treatment undone, in our DFT code (68 atoms): 210 s on 32 vCPUs (AMD EPYC).", "r²SCAN+rVV10 relaxations of the surfaces that products leave behind, in our DFT code, with other functionals' single points, 2 runs (67 to 80 atoms): 1,244 to 4,366 s each on 32 vCPUs (AMD EPYC, Intel Xeon).", "basin hopping on the learned potentials PET-MAD-XS and PET-MAD-S (1.6), 2 runs (84 atoms): 1,665 to 1,698 s each on 16 vCPUs (AMD EPYC, Intel Xeon).", "random changes to structures, with no calculation: 4 s on 4 vCPUs (AMD EPYC).", "relaxations with a learned potential, and not DFT, 2 runs (84 atoms): 2 to 29 s each on one shared H100.", "r²SCAN+rVV10 relaxations of a coverage's candidates in our DFT code, with other functionals' single points, 2 runs (84 atoms): 4,579 to 8,160 s each on 32 vCPUs (Intel Xeon)."]}